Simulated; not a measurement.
{"conductor": "Ir (fcc)", "boundary": "Σ7 (321)[-111] symmetric tilt boundary", "disorientation_deg": 38.2, "guest": "S", "series": ["The resistance that guests add to the Σ7 (321)[-111] symmetric tilt boundary of Ir (fcc)", "The resistance that S adds to conductors' grain boundaries"], "method": "Landauer transmission at zero bias between two semi-infinite perfect crystals, from plane-wave PAW DFT in our DFT code, in r²SCAN, PBEsol, LAK (the meta-GGA of Lebeda, Aschebrock and Kümmel) and PBEsol+SOC (with spin–orbit coupling), all on one structure. The junction's potential comes from a slab of 94 atoms, with about 15 Å or more of each crystal, k-points that span 38 Å or more, a Gaussian smearing of 0.1 eV and no search for lower electronic states. Each crystal's potential comes from a bulk run of its own. The plane waves fade out smoothly around 570 eV in r²SCAN, 330 eV in PBEsol, 570 eV in LAK and 330 eV in PBEsol+SOC. The conductance per area, G, is averaged over the electrons' energies at 300 K, with the atoms at rest, and is summed over 509 inequivalent k-points in r²SCAN, which the program refined. With G₁ and G₂ the perfect crystals' ballistic conductances, the specific resistance is 1/G − (1/G₁ + 1/G₂)/2, a formula that takes the arriving electrons' directions to be randomised. 1 fΩ m² is 10⁻¹⁵ Ω m². Those sizes and methods are of the cell with 3.62 guests per nm². The clean boundary has the same cutoffs, in its own repeat.", "structure_found_by": "The clean boundary is flat, ordered and at 0 K. 1,725 trials on interatomic potentials, ranked by the learned potential PET-MAD, proposed its forms. r²SCAN relaxed the best in a periodic bicrystal, whose boundaries are about 13 Å apart, and this is the lowest that ended soundly, or the simplest that ties with it. It was then set between two perfect crystals at r²SCAN's lattice, which were held at the offset of that bicrystal's grains, and r²SCAN relaxed the 19 Å between them again, in a slab with about 7 Å or more of each. At 1.21 guests per nm², a learned potential proposed the guest's sites, r²SCAN relaxed 7 of them, and the lowest sound one was taken. Each denser cell starts from that site in a smaller repeat, with no new search, so it needn't be the lowest form at its coverage, and whether it would form wasn't calculated. Every cell was relaxed as a bicrystal with guests at one of its two boundaries, whose grains could part and slide, and then between perfect crystals as the clean one was. The guests are an ordered array, and not a random one. The dilute guest had no moment over 0.1 μB, so no cell has spin.", "tests": "On 15 ordered grain boundaries in 11 conductors, 25 Å of each crystal in the slab changed the resistance by at most 0.5%. Relaxing a region about 10 Å thicker around each of those boundaries changed its resistance by at most 2%. As a second code, SIESTA with TBtrans repeated 200 of our smaller ordered boundaries in PBEsol, on the same structures and by the same formula. Of those, 95 had a guest, and 183 were drawn at random. It gave no result on 2 more. Our DFT code's whole resistance differed from SIESTA's by a median 1.3%, and by at most 20%. In seven null tests, in which the guest was the host's own atom in a shaken supercell, the resistance came within 1.5% of the clean boundary's, and our margin for a real change is twice that. Without the refined run, what the guests add in the main method moved by a median 0.2% of the clean boundary's resistance, and by at most 3%, in 51 cells of 19 cases. A null test at copper's coherent twin was then 3.6% off, so without that run the margin is 7% at a boundary that reflects under a tenth.", "lab_check": "We found no usable measurement of what a known amount of an impurity adds to a boundary's resistance. On elemental metals' clean boundaries this method missed its lab check, as in earlier studies, since real polycrystals resisted up to several times as much.", "the_dilute_site": {"about": "In r²SCAN, PBEsol and RPBE, on r²SCAN's structures, scaled to each method's lattice, at a fixed length and at 0 K. A negative energy favours the boundary over the guest's lowest site in the bulk. In 20 tests, twice the area moved such an energy by about 0.04 eV on average (3 to 6% of the mean size), and by 0.2 eV at most. The lab check above isn't of these energies.", "sort": "in place of Ir", "distance_from_the_boundary's_plane_A": 0.32, "segregation_energy_eV": {"r²SCAN": -2.04, "PBEsol": -2.03, "RPBE": -1.82}}, "by_coverage": [{"guests_per_nm2": 1.21, "guests'_spacing_along_their_rows_and_between_those_A": [8.6, 9.6], "doubts": ["Some of these results are doubtful; see the notes after them."], "results": {"r²SCAN": {"specific_resistance_fOhm_m2": 0.765, "conductance_per_fOhm_m2": 0.7907, "perfect_crystal's_ballistic_conductance_per_fOhm_m2": 2.0, "percent_of_channels_reflected": 60.5, "program's_estimate_of_the_k_sum's_error_in_the_conductance_percent": 1.0}, "PBEsol": {"specific_resistance_fOhm_m2": 0.733, "conductance_per_fOhm_m2": 0.8142, "perfect_crystal's_ballistic_conductance_per_fOhm_m2": 2.02, "percent_of_channels_reflected": 59.7, "program's_estimate_of_the_k_sum's_error_in_the_conductance_percent": 1.0}, "LAK": {"specific_resistance_fOhm_m2": 0.822, "conductance_per_fOhm_m2": 0.7524, "perfect_crystal's_ballistic_conductance_per_fOhm_m2": 1.97, "percent_of_channels_reflected": 61.8, "program's_estimate_of_the_k_sum's_error_in_the_conductance_percent": 0.9}, "PBEsol+SOC": {"specific_resistance_fOhm_m2": 0.756, "conductance_per_fOhm_m2": 0.7822, "perfect_crystal's_ballistic_conductance_per_fOhm_m2": 1.91, "percent_of_channels_reflected": 59.1, "program's_estimate_of_the_k_sum's_error_in_the_conductance_percent": 0.9}}, "clean_boundary's_specific_resistance_fOhm_m2": {"r²SCAN": 0.755, "PBEsol": 0.724, "LAK": 0.816, "PBEsol+SOC": 0.743}, "added_resistance_fOhm_m2": {"r²SCAN": 0.01, "PBEsol": 0.01, "LAK": 0.005, "PBEsol+SOC": 0.013}, "added_as_percent_of_the_clean": {"r²SCAN": 1, "PBEsol": 1, "LAK": 1, "PBEsol+SOC": 2}, "agreement": "The change is within our margin of 3% in every method.", "in_r²SCAN": {"guest's_neighbours_within_1.25_times_its_shortest_bonds_A": {"Ir": [2.28, 2.39, 2.4, 2.42, 2.65, 2.88]}, "widening_over_the_clean_boundary_A": 0.02, "grains'_slide_from_the_start_A": 0.11, "largest_change_in_a_distance_under_3.5_A_from_the_start_A": 0.13, "guest's_Bader_charge_e": -0.24}, "notes_on_the_results": {"doubts": ["In r²SCAN and PBEsol and LAK and PBEsol+SOC this cell or the clean one lacks the second, refined self-consistent run, so their difference is less sure.", "In the transmission's longer slab r²SCAN leaves a force of 0.10 eV/Å on a relaxed atom."]}}, {"guests_per_nm2": 3.62, "guests'_spacing_along_their_rows_and_between_those_A": [4.7, 5.9], "doubts": ["Some of these results are doubtful; see the notes after them."], "results": {"r²SCAN": {"specific_resistance_fOhm_m2": 0.771, "conductance_per_fOhm_m2": 0.7877, "perfect_crystal's_ballistic_conductance_per_fOhm_m2": 2.0, "percent_of_channels_reflected": 60.7, "program's_estimate_of_the_k_sum's_error_in_the_conductance_percent": 0.8}, "PBEsol": {"specific_resistance_fOhm_m2": 0.74, "conductance_per_fOhm_m2": 0.8092, "perfect_crystal's_ballistic_conductance_per_fOhm_m2": 2.02, "percent_of_channels_reflected": 59.9, "program's_estimate_of_the_k_sum's_error_in_the_conductance_percent": 0.9}, "LAK": {"specific_resistance_fOhm_m2": 0.819, "conductance_per_fOhm_m2": 0.7543, "perfect_crystal's_ballistic_conductance_per_fOhm_m2": 1.97, "percent_of_channels_reflected": 61.8, "program's_estimate_of_the_k_sum's_error_in_the_conductance_percent": 0.8}, "PBEsol+SOC": {"specific_resistance_fOhm_m2": 0.773, "conductance_per_fOhm_m2": 0.771, "perfect_crystal's_ballistic_conductance_per_fOhm_m2": 1.91, "percent_of_channels_reflected": 59.6, "program's_estimate_of_the_k_sum's_error_in_the_conductance_percent": 0.8}}, "clean_boundary's_specific_resistance_fOhm_m2": {"r²SCAN": 0.755, "PBEsol": 0.724, "LAK": 0.816, "PBEsol+SOC": 0.743}, "added_resistance_fOhm_m2": {"r²SCAN": 0.016, "PBEsol": 0.016, "LAK": 0.003, "PBEsol+SOC": 0.031}, "added_as_percent_of_the_clean": {"r²SCAN": 2, "PBEsol": 2, "LAK": 0, "PBEsol+SOC": 4}, "agreement": "The change is within our margin of 3% in some of the methods.", "in_r²SCAN": {"guest's_neighbours_within_1.25_times_its_shortest_bonds_A": {"Ir": [2.32, 2.34, 2.39, 2.39, 2.42]}, "widening_over_the_clean_boundary_A": 0.03, "grains'_slide_from_the_start_A": 0.54, "largest_change_in_a_distance_under_3.5_A_from_the_start_A": 0.38, "guest's_Bader_charge_e": -0.26}, "notes_on_the_results": {"doubts": ["From its start at the searched site the grains slid by 0.5 Å, and neighbours' distances changed by up to 0.4 Å. So the boundary has changed its form, and the added resistance includes that.", "In r²SCAN and PBEsol and LAK and PBEsol+SOC this cell or the clean one lacks the second, refined self-consistent run, so their difference is less sure."]}}], "the_boundary": {"about": "In r²SCAN, for the clean boundary in the periodic bicrystal. A bond joins atoms within 3.28 Å. An atom is disturbed if its neighbours lie, as a root mean square, over a tenth of the shortest bond from their places in either grain.", "lattice_constants_A": [3.845, 3.845, 3.845], "energy_J_m2": 1.521, "excess_volume_A3_per_A2": 0.28, "repeat's_area_A2": 27.7, "the_boundary's_plane_is": "a glide plane", "disturbed_atoms_per_nm2": 36.2, "net_bonds_missing_per_nm2": 28.9, "shortest_distances_A": {"bicrystal": {"Ir–Ir": 2.52}, "bulk": {"Ir–Ir": 2.72}}}, "structure_at_3.62_guests_per_nm2": {"guest's_place_among_the_atoms_between_counted_from_0": 17, "repeat_in_the_plane_A": [[4.4398, 4.1531, 0.0], [-2.2199, 4.1531, 0.0]], "lower_crystal": {"fills_the_heights_below_A": 3.228, "vectors_A": [[-2.2199, 4.1531, 0.0], [-4.4398, -4.1531, 0.0], [0.0, -2.6698, 0.5138]], "atoms_A": [["Ir", -0.54, 2.825, 6.568]]}, "atoms_between_A": [["Ir", 1.679, 2.238, 3.476], ["Ir", -0.547, 3.715, 4.013], ["Ir", -0.544, 1.052, 4.505], ["Ir", 1.671, 6.684, 5.024], ["Ir", 1.681, 4.023, 5.561], ["Ir", -0.549, 5.504, 6.035], ["Ir", -0.542, 2.835, 6.57], ["Ir", 3.898, 4.314, 7.073], ["Ir", 1.662, 5.781, 7.588], ["Ir", 1.689, 3.118, 8.131], ["Ir", -0.544, 4.6, 8.631], ["Ir", -0.535, 1.937, 9.126], ["Ir", 1.707, 7.556, 9.609], ["Ir", 1.742, 4.875, 10.218], ["Ir", 1.628, 2.195, 10.687], ["Ir", -0.572, 3.767, 11.116], ["Ir", 1.588, 6.723, 12.127], ["S", 3.027, 4.779, 12.229], ["Ir", 0.067, 2.304, 13.072], ["Ir", -0.016, 4.966, 13.494], ["Ir", 2.265, 3.572, 14.058], ["Ir", 2.29, 6.236, 14.676], ["Ir", 0.066, 0.586, 15.125], ["Ir", 0.048, 3.271, 15.597], ["Ir", 0.063, 5.932, 16.133], ["Ir", 2.274, 4.435, 16.649], ["Ir", 2.28, 7.113, 17.184], ["Ir", 0.057, 1.479, 17.68], ["Ir", 0.056, 4.141, 18.186], ["Ir", 2.278, 2.661, 18.7], ["Ir", 2.269, 5.327, 19.219], ["Ir", 2.271, 7.997, 19.732], ["Ir", 0.054, 2.359, 20.235], ["Ir", 0.056, 5.03, 20.763], ["Ir", 2.271, 3.547, 21.266], ["Ir", 2.279, 6.221, 21.79]], "upper_crystal": {"fills_the_heights_above_A": 22.044, "vectors_A": [[2.2199, -4.1531, 0.0], [4.4398, 4.1531, 0.0], [0.0, 2.6698, 0.5138]], "atoms_A": [["Ir", 2.28, 5.326, 19.218]]}}, "run_times": ["r²SCAN relaxation between two leads, in our DFT code (64 atoms): 19 s on one H200.", "r²SCAN relaxation of a bicrystal and its third vector, in our DFT code, 2 runs (144 atoms): 160 to 794 s each on 32 vCPUs (AMD EPYC 9755).", "r²SCAN relaxation between two leads, in our DFT code, 2 runs (64 to 192 atoms): 207 to 1,849 s each on 32 vCPUs (AMD EPYC 9755, Intel Xeon).", "r²SCAN transmission in our DFT code (282 atoms): 484 s on one H100.", "PBEsol transmission in our DFT code (282 atoms): 342 s on one H100.", "LAK transmission in our DFT code (282 atoms): 622 s on one H100.", "PBEsol+SOC transmission in our DFT code, 3 runs (94 to 282 atoms): 226 to 3,239 s each on one H100.", "r²SCAN transmission in our DFT code, 2 runs (94 atoms): 1,528 to 5,702 s each on 32 vCPUs (AMD EPYC 9755, Intel Xeon).", "PBEsol transmission in our DFT code, 2 runs (94 atoms): 1,118 to 1,153 s each on 32 vCPUs (AMD EPYC 9755).", "LAK transmission in our DFT code, 2 runs (94 atoms): 661 to 858 s each on 32 vCPUs (AMD EPYC).", "r²SCAN relaxation of a bicrystal and its third vector, in our DFT code, 2 runs (48 atoms): 71 to 121 s each on 16 vCPUs (AMD EPYC, Intel Xeon 6975P-C)."]}